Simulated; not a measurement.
{"film": "amorphous In–Ga–Zn oxide (In:Ga:Zn = 4:2:3)", "defect": "one added H", "method": "Plane-wave PAW DFT in VASP 6.6.1, with the potentials In_d, Ga_d_GW, Zn, O and H, at 450 eV, in a periodic amorphous cell of about 72 metal atoms, made self-consistent at the one k-point (¼, ¼, ¼). Each run begins with a rough one in PBEsol, which in a charged cell gives a BRMIX warning, as it starts from neutral atoms. Every run is a single point at a structure that r²SCAN relaxed in our DFT code, in a cell that a learned potential had quenched. A defect's structure is a minimum from a search about one site. It needn't be the lowest there, nor its charge the stable one. The cell has one defect for about 100 O, and a uniform background cancels any charge. Its O are matched to the perfect film's by the least movement, which also names any vacant site, and a distance from the defect is from the nearest of that site and its H. r²SCAN and LAK are meta-GGAs, and HSE06 is a screened hybrid. A quadrupole coupling, as NMR sees it, is C_Q = eQV_zz/h, where V_zz is the largest principal value in size of the electric field gradient at the nucleus, with the atoms at rest and no spin. η is that tensor's asymmetry, from 0 to 1, and near 1 the sign of C_Q means little. Q is 2.85783 for ²H, −25.58 for ¹⁷O, 772 for ¹¹⁵In, 107 for ⁷¹Ga and 122 for ⁶⁷Zn, in mb (Pyykkö, Mol. Phys. 116, 1328, 2018), the last good to 8%. The cores are frozen, so their polarisation is left out. The atoms described are any H, any hydroxyl's O, the nearest metal to any H on metal and, where electrons are trapped, the nearby metal or pair of metals whose spheres gain most s electrons in r²SCAN. Beside an H, those must also match the metals that hold the electrons in our DFT code. If that leaves no O or no metal, the most changed one is added, which is that within 4 Å whose 1s level the defect moves most, up or down. In, Ga and Zn count as bonded to O within 2.65, 2.35 and 2.5 Å, and to H within 2.45, 2.2 and 2.25, and H to O within 1.3.", "film's_making": "The film is modelled by 6 cubic, periodic and stoichiometric cells of 168 atoms, with no surface and no hydrogen of their own. A learned potential cooled each from a melt, at 10 K/ps from 1,900 to 700 K, at no pressure. 2 more of this film's cells were dropped for beginning to crystallise. r²SCAN relaxed the cells to zero pressure, though a cube keeps a shear stress of about 1 GPa, and aged them: it put a vacancy (neutral, and +2) or a proton at each O, or a hydride beside each metal atom, relaxed, undid that and relaxed again, and kept any form that was over 0.04 eV lower with no O–O or metal–metal bond. A wider search can still find lower ones. A sputtered or ALD film isn't made so, and its structure may differ.", "known_errors": "Against PySCF's r²SCAN with all electrons in 11 small molecules, the gradients at In, Ga and Zn were on average 10 to 12% too small with the usual potentials, and 2 to 4% with semicore ones, which free the next s and p shells. With either they were about 4% too small at O, and 3% too large at H. In four cells of amorphous InGaZnO₄, semicore potentials raised In's by 10%, Ga's by 9% and Zn's by 4%. No value here is corrected for that. In five defects' cells with the usual potentials, a cutoff of 600 eV or four k-points moved an element's in r²SCAN by under 1% on average. No larger cell was tried, and no second code has repeated a film.", "lab_check": "Against seven measured couplings of Zn, Ga and O in crystalline oxides and hydroxides, r²SCAN's median miss was 20%, which misses our bar of 15%, LAK's 20% and HSE06's 18%. r²SCAN's were 20 to 26% too small at three Ga, 43% at the one Zn, and up to 17% too large at three O. With semicore potentials, which we tried afterwards, its median miss was 18%. We found none at In or H, or in a film.", "series": "Quadrupole couplings: added H atoms in amorphous In–Ga–Zn oxide (In:Ga:Zn = 4:2:3)", "cell": {"name": "cell 6, site 152", "atoms_with_no_defect": "In32 Ga16 Zn24 O96", "side_Å": 13.03, "film's_density_g/cm³": 6.04}, "charge": "−1", "hydrogen_is": "a hydroxyl", "atoms_within_4_Å_of_the_defect_or_described_below,_by_their_numbers_in_this_cell,_xyz_in_Å": "H 168: 0.00 0.00 0.00; O 159: -0.17 0.86 0.45; O 88: -0.55 -1.69 0.16; In 3: -1.05 -0.65 1.98; O 91: 1.81 -0.73 -1.56; Zn 70: 0.24 -2.01 -1.54; In 26: -1.88 1.71 -0.73; Zn 49: 1.24 1.17 -2.27; In 14: 2.86 -0.18 0.17; O 110: -0.55 1.70 -2.38; In 18: 1.22 2.59 0.91; O 77: -2.83 0.20 1.05; O 148: 2.33 1.94 -0.84; O 105: 2.52 1.11 1.79; O 118: 0.86 -0.83 3.10; O 152: -3.02 -0.02 -1.74; O 127: -0.45 3.54 0.10; Zn 61: -0.48 -3.42 0.97; O 146: -0.81 -1.76 -3.13; O 90: 3.19 -1.90 1.31; O 75: 0.07 2.87 2.72; Zn 56: -3.82 -1.00 -0.15; O 155: -1.18 -2.67 2.73", "about_this_form": ["Its H is bonded as at charge +1, and metals nearby trap the two further electrons. Except in Ga-rich films with no In, such forms nearly always lie over their site's form at +1 in HSE06, even with the Fermi level at the conduction edge.", "The film doesn't go back once this defect is undone, so its changes include a lasting rearrangement."], "nuclei": [{"nucleus": "²H of atom 168", "is": "a hydroxyl's H", "neighbours_(and_how_many_O_each_metal_has)": "nearest O at 0.984 and 1.78 Å; its O has In at 2.24 Å (5 O), In at 2.26 Å (6 O), In at 2.32 Å (6 O)", "C_Q_MHz": {"r²SCAN": 0.239, "LAK": 0.237, "HSE06": 0.24}, "η": {"r²SCAN": 0.02, "LAK": 0.02, "HSE06": 0.02}}, {"nucleus": "¹⁷O of atom 159", "is": "a hydroxyl's O", "neighbours_(and_how_many_O_each_metal_has)": "In at 2.24 Å (5 O), In at 2.26 Å (6 O), In at 2.32 Å (6 O); H at 0.984 Å", "from_the_defect_Å": 0.98, "in_the_perfect_film": "In at 2.16 Å (6 O), In at 2.19 Å (6 O), In at 2.20 Å (6 O), In at 2.39 Å (6 O)", "moved_from_there_Å": 0.53, "in_the_perfect_film_in_r²SCAN": {"C_Q_MHz": 2.19, "η": 0.3}, "C_Q_MHz": {"r²SCAN": -5.24, "LAK": -5.54, "HSE06": -5.2}, "η": {"r²SCAN": 0.26, "LAK": 0.26, "HSE06": 0.26}}, {"nucleus": "¹¹⁵In of atom 26", "is": "a metal with a share of the trapped electrons", "neighbours": "O at 2.12, 2.24, 2.30, 2.47 and 2.52 Å; nearest metal In at 3.07 Å", "from_the_defect_Å": 2.64, "in_the_perfect_film": "O at 2.04, 2.18, 2.19, 2.24, 2.26 and 2.30 Å; nearest metal Zn at 3.19 Å", "moved_from_there_Å": 0.63, "s_electrons_gained_in_r²SCAN": 0.16, "in_the_perfect_film_in_r²SCAN": {"C_Q_MHz": 238, "η": 0.9}, "C_Q_MHz": {"r²SCAN": -253, "LAK": -267, "HSE06": -272}, "η": {"r²SCAN": 0.22, "LAK": 0.21, "HSE06": 0.2}}], "other_atoms_within_4_Å": {"columns": "the atom (and its neighbours), its distance from the defect in Å, C_Q in MHz in the perfect film in r²SCAN, the same here in r²SCAN, LAK and HSE06, and η here in r²SCAN", "rows": ["O 88 (InZn2, was InZn3) 1.78 2.16 3.60 3.27 3.86 0.69", "In 3 (6 O) 2.34 -141 189 189 202 0.63", "O 91 (InGaZn2) 2.50 2.51 -2.86 -2.69 -3.04 0.80", "Zn 70 (4 O) 2.54 -6.1 13.9 14.1 14.5 0.42", "Zn 49 (4 O) 2.84 30.4 28.6 29.1 29.1 0.66", "In 14 (5 O, was 6 O) 2.87 -155 149 147 157 0.81", "O 110 (In2Zn) 2.98 5.51 5.58 5.16 5.80 0.08", "In 18 (6 O) 3.00 110 166 167 175 0.96", "O 77 (In3Zn) 3.03 -3.07 -3.25 -3.01 -3.47 0.80", "O 148 (In2GaZn) 3.15 3.18 2.38 2.17 2.49 0.67", "O 105 (In2GaZn) 3.28 2.35 -2.09 -1.98 -2.22 0.93", "O 118 (In2GaZn) 3.32 -2.33 -2.05 -1.96 -2.13 0.89", "O 152 (InGaZn2) 3.48 1.89 -2.15 -2.00 -2.28 0.67", "O 127 (In2GaZn) 3.57 -2.00 -2.02 1.91 -2.22 0.94", "Zn 61 (4 O) 3.59 24.7 17.5 17.8 17.9 0.34", "O 146 (InGaZn) 3.68 5.86 5.57 5.04 5.83 0.30", "O 90 (In3) 3.93 4.08 3.68 3.36 3.92 0.46", "O 75 (In2Zn2) 3.95 2.31 1.77 -1.62 1.93 0.93", "Zn 56 (4 O, was 5 O) 3.96 -25.6 -19.1 -19.4 -19.6 0.91", "O 155 (In2Zn) 4.00 -3.55 -2.53 -2.32 -2.73 0.85"]}, "run_times": ["r²SCAN ground state, with core levels and field gradients, in VASP, 2 runs (168 to 169 atoms): 496 to 579 s each on 16 vCPUs (AMD EPYC, Intel Xeon).", "LAK ground state, with core levels and field gradients, in VASP (169 atoms): 839 s on 16 vCPUs (AMD EPYC).", "HSE06 ground state, with core levels and field gradients, in VASP (169 atoms): 3,887 s on 16 vCPUs (AMD EPYC)."]}